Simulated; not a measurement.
{"formula": "YTe3", "space_group": "Cmcm", "property": "sound speeds, the Debye temperature, and rough estimates of the thermal conductivity", "method": {"name": "Christoffel's equation for sound, starting from the crystal as relaxed in MS2", "program": "VASP 6.6.1", "run_in": "MS2", "by_quantity": ["Debye temperature, longitudinal speed of sound, transverse speed of sound: MS2, from the elastic constants"], "in_general": "The elastic constants, from strained cells in the ground state's own method, give the speeds and the Debye temperature. Cahill's model gives the conductivity of a glass, and Slack's formula a rough one for the crystal, with no scattering calculated and the anharmonicity guessed from Poisson's ratio. In our test on 51 measured crystals, with r²SCAN's elastic constants, Slack's was typically off by a factor of 2.6, either way. The ground state's own program gives the stresses. Our own scripts fit the elastic constants to them, and apply the published formulas.", "caveats": ["MS2 has no long-range dispersion forces, so any speed that rests on contacts between neutral layers, chains or molecules is unsure."]}, "notes": ["MS2 has no long-range dispersion forces, so any speed that rests on contacts between neutral layers, chains or molecules is unsure."], "caution": "Some of these results are doubtful; see the notes after them.", "structure": {"cell": {"a": 4.291, "b": 25.912, "c": 4.294}, "sites": [["Y", "4c", 0, 0.1704, 0.25], ["Te", "4c", 0, 0.2931, 0.25], ["Te", "4c", 0, 0.5739, 0.25], ["Te", "4c", 0, 0.926, 0.25]], "relaxed_in": "MS2", "starting_structure": "a calculated one from the Materials Project"}, "values": {"longitudinal_sound_speed_of_a_polycrystal_in_km/s": 3.15, "shear_sound_speed_of_a_polycrystal_in_km/s": 1.82, "Debye_mean_of_the_sound_speeds_in_km/s": 1.87, "highest_sound_speed_in_any_direction_in_km/s": 4.64, "lowest_sound_speed_in_any_direction_in_km/s": 1.37, "acoustic_impedance_of_a_polycrystal_in_MRayl": 20.7, "Debye_temperature_from_the_elastic_constants_in_K": 179, "least_lattice_thermal_conductivity_at_300_K_by_Cahill's_model_in_W/(m_K)": 0.38, "lattice_thermal_conductivity_at_300_K_by_Slack's_formula_in_W/(m_K)": null}, "notes_on_the_results": {"notes": ["Sound, from the elastic constants by VASP's MS2: in a polycrystal 3.15 km/s lengthwise and 1.82 in shear, from a bulk modulus of 36.2 GPa, a shear modulus of 21.7 GPa and a density of 6.56 g/cm³. Its acoustic impedance is 20.7 MRayl.", "The three waves' speeds in km/s are 3.96, 2.85 and 1.37 along a; 2.30, 1.37 and 1.37 along b. Over all directions they range from 1.37 to 4.64.", "Debye temperature: 179 K, from a mean speed of 1.87 km/s, which is over the single crystal's directions and weights the slowest waves most.", "Cahill's model gives 0.38 W/(m K) at 300 K for the conductivity that its lattice would have as a glass, which is roughly the least that it could have.", "In MS2 it is a metal, whose electrons carry and scatter heat, so Slack's estimate is left out.", "A strain moves atoms by up to 0.09 Å, so a constant may depend on the strain's size."]}, "run_times": {"this_calculation": ["The learned potential PET-OMat, finite-difference Hessian to precondition DFT's relaxation, 7 runs (8 atoms): 8 to 14 s each on 4 vCPUs (Intel Xeon), summing to 75 s.", "VASP, MS2 relaxation in a fixed cell for the elastic constants, 7 runs (8 atoms, 16×16×16 k-mesh, 3 steps): 33 to 97 min each on 32 vCPUs, summing to 7.0 h.", "VASP, MS2 single point for the elastic constants (8 atoms, 16×16×16 k-mesh): 28 min on 16 vCPUs (AMD EPYC).", "Together these used 231 vCPU-hours."]}}